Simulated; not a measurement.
{"formula": "Pb2YPaS6", "space_group": "R3", "property": "band gap", "method": {"name": "HSE06, without phonons or spin–orbit coupling, but for the values that name the coupling", "program": "dft", "known_error": "In our three tests on gaps that end in an empty f level, HSE06 without spin–orbit coupling lay 0 to 1.1 eV above the measured optical gap."}, "notes": ["HSE06's band edges were sought on its k-mesh, at points where the ground state's bands lie at or near their edges, and where its own levels pointed to a narrower gap. So a place that symmetry doesn't fix is usually taken from those bands, and is only rough.", "The change that spin–orbit coupling makes to the gap is from HSE06 made self-consistent with it.", "Coordinates of k are in the reciprocal axes of the conventional cell.", "The remaining notes are on the crystal's structure and ground state.", "Few compounds of Pa have been made, so a missing competing phase is likelier than usual."], "structure": {"cell": {"a": 7.17, "c": 18.088}, "sites": [["Pb", "3a", 0, 0, 0], ["Pb", "3a", 0, 0, 0.4972], ["Y", "3a", 0, 0, 0.2089], ["Pa", "3a", 0, 0, 0.7064], ["S", "9b", 0.0661, 0.3417, 0.7811], ["S", "9b", 0.0675, 0.7112, 0.2821]], "relaxed_in": "r²SCAN+rVV10", "starting_structure": "a calculated one from the Alexandria database"}, "values": {"band_gap_eV": 2.65, "gap_type": "indirect", "valence_top_at": "near k = (0.11, 0.11, 0)", "conduction_bottom_at": "zone-boundary point k = (0.5, 0, 0.5)", "least_direct_gap_eV": 2.86, "least_direct_gap_at": "near k = (0.11, 0.11, 0)", "band_gap_with_spin_orbit_eV": 2.44, "least_direct_gap_with_spin_orbit_eV": 2.61}, "ground_state": {"method": "r²SCAN+rVV10", "program": "dft", "energy_above_hull_meV_per_atom": 28, "band_gap_eV": 1.83, "band_gap_with_spin_orbit_eV": 1.59, "magnetic_order": "none"}, "run_times": {"this_property": ["HSE06 single point with band energies, 2 runs (10 atoms): 53 s (16 k-points, bands at 4 k-points) and 2.8 min (50 k-points, bands at 5 k-points) on 16 vCPUs (Intel Xeon).", "HSE06+SOC single point with band energies (10 atoms, 16 k-points, bands at 4 k-points): 3.5 min on 16 vCPUs (Intel Xeon).", "Together these used 1.9 vCPU-hours."]}}